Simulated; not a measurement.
{"formula": "Mg2ScO2(PO4)", "space_group": "C2/c", "property": "electric field gradients and quadrupole couplings", "method": {"name": "r²SCAN", "program": "dft", "known_error": "In our tests on 74 crystals, 83 quadrupole couplings of various elements lay typically 10% from the measured ones, and within 25% four times in five, though small ones can be far off."}, "notes": ["The gradients are for atoms at rest. Vzz is the tensor's principal value of largest size. A coupling is the size of eQVzz/h, for the isotope's tabulated quadrupole moment Q (Stone, IAEA, INDC(NDS)-0833, 2021). A site's number counts its element's sites in the structure's order.", "The remaining notes are on the crystal's structure and ground state.", "The gap in r²SCAN is typically 20 to 30% too narrow, by our tests."], "structure": {"cell": {"a": 11.115, "b": 6.501, "c": 6.567, "beta": 105.45}, "sites": [["Mg", "8f", 0.2238, 0.0874, 0.1314], ["Sc", "4e", 0, 0.7736, 0.25], ["P", "4e", 0, 0.3295, 0.25], ["O", "8f", 0.0374, 0.1907, 0.0884], ["O", "8f", 0.1055, 0.4752, 0.3603], ["O", "8f", 0.1808, 0.1346, 0.8105]], "relaxed_in": "r²SCAN", "starting_structure": "a calculated one from the Alexandria database"}, "values": {"sites": {"Mg": {"Vzz_1e21_V_per_m2": -2.21, "asymmetry": 0.74, "isotope": "25Mg", "quadrupole_coupling_size_MHz": 10.7, "highest_NQR_line_MHz": 2.94}, "Sc": {"Vzz_1e21_V_per_m2": -9.78, "asymmetry": 0.53, "Vzz_axis": "at 19° to its shortest bond (to O)", "isotope": "45Sc", "quadrupole_coupling_size_MHz": 52.0, "highest_NQR_line_MHz": 10.8}, "P": {"Vzz_1e21_V_per_m2": 0.59, "asymmetry": 0.42}, "O1": {"Vzz_1e21_V_per_m2": 8.3, "asymmetry": 0.3, "isotope": "17O", "quadrupole_coupling_size_MHz": 5.14, "highest_NQR_line_MHz": 1.51}, "O2": {"Vzz_1e21_V_per_m2": 7.44, "asymmetry": 0.33, "isotope": "17O", "quadrupole_coupling_size_MHz": 4.6, "highest_NQR_line_MHz": 1.35}, "O3": {"Vzz_1e21_V_per_m2": 1.53, "asymmetry": 0.45, "isotope": "17O", "quadrupole_coupling_size_MHz": 0.947, "highest_NQR_line_MHz": 0.274}}}, "ground_state": {"method": "r²SCAN", "program": "dft", "energy_above_hull_meV_per_atom": 81, "magnetic_order": "none"}, "run_times": {"this_property": ["r²SCAN single point with electric field gradients (20 atoms, 180 k-points): 7 s on 16 vCPUs (AMD EPYC)."]}}